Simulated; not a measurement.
{"formula": "Co8In", "space_group": "I4/mmm", "property": "Bader charges", "method": {"name": "r²SCAN, with Bader's analysis of the density", "program": "our DFT code", "known_error": "In our tests on over 100 crystals, our DFT code's and VASP's mean charges of an element differed by 0.01 e in the median, and by about 0.3 e at most, in perchlorates, where our DFT code's match a calculation with all the electrons."}, "notes": ["A Bader charge is not an oxidation state: in a salt it's usually smaller, and in an alloy it also counts how the atoms share the space.", "Our own script averages the atoms' charges, and gives any maximum of the density on a bond between two like atoms of a non-metal or metalloid to those atoms.", "Electrons between the atoms, as in an electride, count as an atom's unless the density has a maximum there.", "The remaining notes are on the crystal's structure and ground state.", "r²SCAN puts the magnetic metals Cr, Fe and Co too low in energy beside many of their compounds, so one that has been made can seem unstable, most of all where that element is among its competing phases.", "r²SCAN can give a metal moments that are too large, or that the real one lacks, and can choose the wrong order."], "structure": {"cell": {"a": 7.682, "c": 3.601}, "sites": [["Co", "8h", 0.3201, 0.3201, 0], ["Co", "8i", 0.3447, 0, 0], ["In", "2a", 0, 0, 0]], "relaxed_in": "r²SCAN", "starting_structure": "a calculated one from the Alexandria database"}, "values": {"mean_charges_e": {"Co": -0.04, "In": 0.29}, "mean_basin_volumes_Å3": {"Co": 11.4, "In": 15.0}}, "ground_state": {"method": "r²SCAN", "program": "our DFT code", "energy_above_hull_meV_per_atom": 99, "magnetic_order": "ferromagnetic"}, "run_times": {"this_property": ["Our DFT code, r²SCAN single point with Bader charges (9 atoms, 1,029 k-points, spin-polarised): 47 s on 16 vCPUs (Intel Xeon)."]}}